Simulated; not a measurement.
{"formula": "Cu2InO4", "space_group": "I4_1/a", "property": "surface energy and band edges", "of": {"face": "(2 1 1)", "terminations": ["O, with O at 0.15 Å and InO at 0.29 Å beneath it as cut", "Cu, with O at 0.61 Å beneath it as cut"]}, "method": {"name": "r²SCAN on a slab, with HSE06 for the band edges that are marked so", "program": "dft", "known_error": "Magnets with a gap are untested, and on ten faces of other crystals ionisation energies were on average 0.8 eV too low in r²SCAN and 0.4 eV off in HSE06, and up to 1.7 and 1.1 too low."}, "notes": ["The slab was started in the crystal's magnetic order, and no other was tried at the face.", "The band edges given are the crystal's own.", "The surface stress is rough: in our test on one face of a metal, it went from 0.8 to 1.9 N/m with the mesh and the thickness.", "The moments are sizes, for each element's outermost atoms, however deep those lie. Each is within a sphere whose radius is about 0.4 of its atom's shortest bond, so a change in that bond at the face changes the value by that alone.", "The cut breaks 9.7 In–O (2.23 to 2.35 Å) and 6.5 Cu–O (1.83 to 1.85 Å) bonds per nm², for the two new faces together.", "The slab's two sides differ, so its energy and stress are their means, and any pair of numbers is in the order of the terminations.", "The slab's atoms weren't shaken in DFT, so any distortion that orders the orbitals at the face may have been missed. In our tests with a U on six faces whose ions have a choice of orbitals, shaking lowered two surface energies, by 12 and 23%.", "The slab is bare and stoichiometric. A learned potential (PET-OMat) chose its cut and starting positions, from which r²SCAN relaxed it, with its middle held. A reconstruction may have been missed.", "The remaining notes are on the crystal's structure and ground state.", "r²SCAN can choose the wrong magnetic order, or give one to a crystal that really has none."], "caution": "Some of these results are doubtful; see the notes after them.", "values": {"mean_surface_energy_J_per_m2": 1.24, "ionisation_energy_eV": [5.72, 5.7], "electron_affinity_eV": [5.42, 5.4], "ionisation_energy_hse06_eV": [6.74, 6.62], "electron_affinity_hse06_eV": [5.0, 4.89], "work_function_eV": [5.6, 5.57], "mean_tensile_surface_stress_averaged_over_directions_N_per_m": 3.3, "outer_atoms_move_out_from_slab_middle_A": [{"O": -0.11}, {"Cu": -0.66}], "moment_within_spheres_of_topmost_atoms_μB": [{"Cu": {"least": 0, "greatest": 0.52}}, {"Cu": 0.01}], "their_moment_within_spheres_in_the_crystal_μB": [{"Cu": {"least": 0.02, "greatest": 0.56}}, {"Cu": 0.02}]}, "structure": {"origin_choice": 2, "cell": {"a": 5.503, "c": 9.534}, "sites": [["Cu", "8c", 0, 0, 0], ["In", "4b", 0, 0.25, 0.625], ["O", "16f", 0.1556, 0.0484, 0.8257]], "relaxed_in": "r²SCAN", "starting_structure": "a calculated one, made by putting other elements into a structure from the Materials Project or the Crystallography Open Database and relaxing it with the learned potential PET-OMat", "slab": {"atoms": 112, "thickness_A": 18.7, "surface_cell": {"a": 6.19, "b": 10.05, "gamma": 98.1}}}, "ground_state": {"method": "r²SCAN", "program": "dft", "energy_above_hull_meV_per_atom": 2, "magnetic_order": "antiferromagnetic"}, "notes_on_the_results": {"notes": ["Relaxing moves O atoms by up to 1.2 Å, so the values are of a face that has rearranged, and may no longer end as it was cut.", "The slab has no gap. That may be because its faces have states of their own or charge passes between them, but also because its d or f electrons have filled other orbitals than in the crystal, so all its values are doubtful.", "HSE06 was run on a mesh that is coarse for a slab with no gap, so its band edges are less sure.", "The remaining notes are on the crystal's structure and ground state.", "In its magnetic order, a distortion strains the crystal by up to 1.8% and shifts atoms by up to 0.04 Å, which is averaged out in the structure that is given.", "Without a U, the gap in r²SCAN of a compound with moments on an open d shell can be several times too narrow."]}, "run_times": {"this_property": ["The learned potential PET-OMat, first guess at the structure, which DFT may not use (14 atoms): 13 s on 4 vCPUs (AMD EPYC).", "The learned potential PET-OMat, screening and relaxations of candidate slabs, 3 runs (at most 96 atoms): from 2.0 min (1 face) to 4.6 min (12 faces) on 16 vCPUs, summing to 8.9 min.", "r²SCAN single point, 21 runs (spin-polarised): from 13 s (14 atoms, 225 k-points) to 15 min (112 atoms, 54 k-points, cell with vacuum) on 16 vCPUs (AMD EPYC), summing to 1.7 h.", "r²SCAN relaxation in a fixed cell, 9 runs (spin-polarised, cell with vacuum): from 90 s (42 atoms, 16 k-points, 6 steps) to 10 min (112 atoms, 24 k-points, 5 steps) on 16 vCPUs (AMD EPYC), summing to 34 min.", "HSE06 single point with band energies (14 atoms, 60 k-points, bands at 6 k-points, spin-polarised): 44 s on 16 vCPUs (AMD EPYC).", "r²SCAN single point with band energies (14 atoms, 60 k-points, bands at 1 k-point, spin-polarised): 22 s on 4 vCPUs (AMD EPYC).", "r²SCAN single point with band energies, 2 runs (spin-polarised): 12 s (14 atoms, 128 k-points, bands at 1 k-point) and 9.1 min (70 atoms, 90 k-points, bands at 29 k-points, cell with vacuum) on 16 vCPUs (AMD EPYC).", "HSE06 single point, 3 runs (spin-polarised, cell with vacuum): from 5.5 min (42 atoms, 16 k-points) to 13 min (70 atoms, 8 k-points) on 16 vCPUs (AMD EPYC), summing to 26 min.", "Together these used 48 vCPU-hours.", "These runs were for 3 cuts of its faces together."]}}